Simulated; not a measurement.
{"formula": "Bi2ZnB2O7", "space_group": "Pba2", "property": "the gap in a hybrid made for molecules, with unscreened exchange at long range", "method": {"name": "a long-range corrected hybrid, starting from the crystal as relaxed in r²SCAN", "program": "dft", "settings": {"hybrid": "CAM-B3LYP"}, "run_in": "CAM-B3LYP", "as_run": ["The DFT code calculated the crystal as relaxed in r²SCAN, with no atom moved, in CAM-B3LYP, which has 19% exact exchange at short range and 65% at long range, with parameters fitted to molecules."], "in_general": "CAM-B3LYP (Yanai et al., 2004) and LC-ωPBE (Vydrov and Scuseria, 2006) lack a crystal's screening. Spin–orbit coupling and zero-point motion are left out. Allowing for those, in our tests CAM-B3LYP's gaps were 1 to 3 eV too wide in semiconductors and main-group oxides, and LC-ωPBE's 4 to 5, reaching 5 and 7 with partly filled d shells. CAM-B3LYP was within about 1 eV in alkali halides and alkaline-earth fluorides. The DFT code gives the levels and the moments. Our own scripts find the band edges, taking levels between the k-mesh's points from a like hybrid of shorter range.", "caveats": ["Spin–orbit coupling, which is left out, may narrow this gap. In our tests on 266 insulators with bismuth, pooled over methods from PBE and r²SCAN to hybrids and G₀W₀, it took 0.45 eV off the gap in the median, and up to 1.7."]}, "notes": ["The DFT code calculated the crystal as relaxed in r²SCAN, with no atom moved, in CAM-B3LYP, which has 19% exact exchange at short range and 65% at long range, with parameters fitted to molecules."], "structure": {"cell": {"a": 10.831, "b": 11.009, "c": 4.903}, "sites": [["Bi", "4c", 0.0155, 0.1873, 0.0023], ["Bi", "4c", 0.1801, 0.5326, 0], ["Zn", "4c", 0.2411, 0.2597, 0.5111], ["B", "4c", 0.015, 0.6271, 0.4575], ["B", "4c", 0.1159, 0.9802, 0.4974], ["O", "2a", 0, 0, 0.622], ["O", "2b", 0, 0.5, 0.3675], ["O", "4c", 0.0212, 0.6411, 0.7533], ["O", "4c", 0.0861, 0.2981, 0.3336], ["O", "4c", 0.1306, 0.672, 0.3158], ["O", "4c", 0.1346, 0.0234, 0.2424], ["O", "4c", 0.198, 0.9158, 0.6453], ["O", "4c", 0.2, 0.175, 0.8443]], "relaxed_in": "r²SCAN", "starting_structure": "a measured one from the Crystallography Open Database"}, "values": {"band_gap_by_CAM-B3LYP_in_eV": 6.63}, "notes_on_the_results": {"notes": ["Band gap (CAM-B3LYP): 6.63 eV, indirect, from Γ to the zone-boundary point k = (0, 0, 0.5). The least direct gap is 6.89 eV, at the zone-boundary point k = (0, 0, 0.5). Spin–orbit coupling, which is left out, may narrow this gap. In our tests on 266 insulators with bismuth, pooled over methods from PBE and r²SCAN to hybrids and G₀W₀, it took 0.45 eV off the gap in the median, and up to 1.7. r²SCAN's own gap is 2.96 eV, and its least direct gap is 3.15 eV. Here k is in the reciprocal axes of the conventional cell."]}, "run_times": {"this_calculation": ["CAM-B3LYP single point (48 atoms, 20 k-points): 3.2 min on 32 vCPUs (Intel Xeon).", "The DFT code, double-range-separated hybrid single point with band energies (48 atoms, 20 k-points, bands at 6 k-points): 8.2 min on 32 vCPUs (Intel Xeon).", "Together these used 6.1 vCPU-hours."]}}